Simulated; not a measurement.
{"formula": "Y3Mg3RhCuAl", "space_group": "P-6", "property": "plasma frequency and Fermi velocity", "method": {"name": "r²SCAN", "program": "The DFT code and BoltzTraP2 26.3.1", "known_error": "In our tests on 28 metals, its plasma frequencies missed the measured ones by 13% in the median and were mostly too high, most of all in the magnets Fe and FeSn, at 1.7 and 2.6 times the measured."}, "notes": ["BoltzTraP2 interpolated the bands from 882 irreducible k-points. The sums over the Fermi surface are at 300 K, without spin–orbit coupling. The plasma frequency is Drude's, unscreened. All electrons are taken to have one mean free path λ, which isn't calculated. Correlations that make electrons heavier are left out."], "structure": {"cell": {"a": 7.759, "c": 3.802}, "sites": [["Y", "3j", 0.3044, 0.0641, 0], ["Mg", "3k", 0.0856, 0.6577, 0.5], ["Rh", "1b", 0, 0, 0.5], ["Cu", "1c", "1/3", "2/3", 0], ["Al", "1f", "2/3", "1/3", 0.5]], "relaxed_in": "r²SCAN", "starting_structure": "a calculated one from the Open Quantum Materials Database"}, "values": {"plasma_frequency_eV": 3.2, "rms_fermi_velocity_1e5_m_per_s": 3.09, "resistivity_times_mean_free_path_1e-16_ohm_m2": 18.2, "lowest_plasma_frequency_eV": 2.54, "highest_plasma_frequency_eV": 4.22, "resistivity_times_mean_free_path_along_best_axis_1e-16_ohm_m2": 10.9, "resistivity_times_mean_free_path_along_worst_axis_1e-16_ohm_m2": 27.1}, "ground_state": {"method": "r²SCAN", "program": "dft", "energy_above_hull_meV_per_atom": 13, "magnetic_order": "none"}, "notes_on_the_results": {"notes": ["The plasma frequency is 2.54 eV in the ab plane and 4.22 along c, with a root mean square of 3.20. On their own k-mesh, these sums have 0.90 states per eV and atom at the Fermi level.", "The resistivity times λ is 27.1 × 10⁻¹⁶ Ω m² in the ab plane and 10.9 along c, with a harmonic mean of 18.2."]}, "run_times": {"this_property": ["r²SCAN single point with band energies (9 atoms, 250 k-points, bands at 56 k-points): 16 s on 4 vCPUs (AMD EPYC).", "r²SCAN single point with band energies, 6 runs (9 atoms, 250 k-points): from 11 s (bands at 126 k-points) to 29 s (bands at 882 k-points) on 16 vCPUs (AMD EPYC), summing to 1.8 min.", "BoltzTraP2, band interpolation and Boltzmann transport, 4 runs (9 atoms, 6 bands): from 4 s (56 irreducible k-points) to 10 s (882 irreducible k-points) on 4 vCPUs (AMD EPYC), summing to 25 s.", "Together these used 32 vCPU-minutes."]}}